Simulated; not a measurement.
{"formula": "Ni5Al3", "space_group": "Cmmm", "property": "surface energy and work function", "of": {"face": "(0 0 1)", "terminations": ["Ni2Al2, with Ni3Al at 1.86 Å beneath it as cut", "Ni3Al, with Ni2Al2 at 1.86 Å beneath it as cut"]}, "method": {"name": "r²SCAN on a slab", "program": "dft", "known_error": "In our r²SCAN tests, work functions were 0.2 eV too low on average and up to 0.7 (37 faces of 16 crystals), and five elements' mean surface energies within 21% of measurement; compounds' are untested."}, "notes": ["The slab has no spin, so any moment that Ni would take up at the face is left out.", "The surface stress is rough: in our test on one face of a metal, it went from 0.8 to 1.9 N/m with the mesh and the thickness.", "The cut breaks 32.9 Ni–Al (2.38 to 2.50 Å), 24.6 Ni–Ni (2.61 to 2.63 Å) and 8.2 Al–Al (2.78 Å) bonds per nm², for the two new faces together.", "The slab's two sides differ, so its energy and stress are their means, and any pair of numbers is in the order of the terminations.", "The slab is bare and stoichiometric. A learned potential (PET-OMat) chose its cut and starting positions, from which r²SCAN relaxed it, with its middle held. A reconstruction may have been missed, and no other thickness was tried."], "values": {"mean_surface_energy_J_per_m2": 2.32, "work_function_eV": [4.77, 4.72], "mean_tensile_surface_stress_averaged_over_directions_N_per_m": 2.9, "outer_atoms_move_out_from_slab_middle_A": [{"Ni": -0.08, "Al": 0.05}, {"Ni": -0.11, "Al": 0.14}]}, "structure": {"cell": {"a": 6.593, "b": 7.385, "c": 3.726}, "sites": [["Ni", "2a", 0, 0, 0], ["Ni", "4e", 0.25, 0.25, 0], ["Ni", "4h", 0.2765, 0, 0.5], ["Al", "2b", 0.5, 0, 0], ["Al", "4j", 0, 0.2206, 0.5]], "relaxed_in": "r²SCAN", "starting_structure": "a calculated one from the Materials Project", "slab": {"atoms": 24, "thickness_A": 11.2, "surface_cell": {"a": 4.95, "b": 4.95, "gamma": 96.5}}}, "ground_state": {"method": "r²SCAN", "program": "dft", "energy_above_hull_meV_per_atom": 0, "magnetic_order": "none"}, "run_times": {"this_property": ["The learned potential PET-OMat, first guess at the structure, which DFT may not use (8 atoms): 7 s on 4 vCPUs (AMD EPYC).", "The learned potential PET-OMat, screening and relaxations of candidate slabs, 3 runs (at most 112 atoms): from 27 s (1 face) to 2.6 min (12 faces) on 16 vCPUs, summing to 3.7 min.", "r²SCAN relaxation in a fixed cell, 4 runs (cell with vacuum, 4 steps): from 81 s (24 atoms, 64 k-points) to 4.1 min (40 atoms, 40 k-points) on 16 vCPUs (AMD EPYC), summing to 11 min.", "r²SCAN single point, 8 runs: from 12 s (8 atoms, 2,178 k-points) to 1.8 min (48 atoms, 88 k-points, cell with vacuum) on 16 vCPUs (AMD EPYC), summing to 6.8 min.", "Together these used 5.8 vCPU-hours.", "These runs were for 4 cuts of its faces together."]}}